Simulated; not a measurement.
{"formula": "CaB2S4", "space_group": "Pbcn", "property": "effective masses", "method": {"name": "r²SCAN without spin–orbit coupling or phonons, as the bare bands' conductivity masses, averaged over each edge's carriers at 300 K", "program": "The DFT code and BoltzTraP2 26.3.1", "known_error": "In our tests against HSE06 with spin–orbit coupling, r²SCAN's mean masses were 8% off for the electrons of 12 semiconductors and 13% off for the holes of nine, which were mostly too light."}, "notes": ["A carrier's mass is the harmonic mean over directions.", "The distance to the next band is the least at one k-point, among the states within 0.1 eV of the edge.", "Coordinates of k are in the reciprocal axes of the conventional cell.", "The remaining notes are on the crystal's structure and ground state.", "The gap in r²SCAN is typically 20 to 30% too narrow, by our tests."], "values": {"electron_mass_mₑ": 1.4, "electron_masses_by_direction_mₑ": {"along a": 1.0, "along b": 1.1, "along c": 3.7}, "electron_density_of_states_mass_mₑ": 2.6, "effective_density_of_conduction_states_at_300_K_per_cm3": 1e+20, "conduction_bottom_at": "near k = (0, 0, 0.33)", "distance_to_the_next_conduction_band_eV": 0.0, "hole_mass_mₑ": 1.0, "hole_masses_by_direction_mₑ": {"along b": 0.62, "along a": 0.8, "along c": 9.9}, "hole_density_of_states_mass_mₑ": 3.4, "effective_density_of_valence_states_at_300_K_per_cm3": 1.5e+20, "valence_top_at": "near k = (0, 0, 0.33)", "distance_to_the_next_valence_band_eV": 0.0}, "structure": {"cell": {"a": 14.391, "b": 5.374, "c": 7.407}, "sites": [["Ca", "4c", 0, 0.2151, 0.25], ["B", "8d", 0.1949, 0.1617, 0.5906], ["S", "8d", 0.0791, 0.2772, 0.5975], ["S", "8d", 0.1936, 0.1796, 0.0879]], "relaxed_in": "r²SCAN", "starting_structure": "a calculated one from the Open Quantum Materials Database"}, "ground_state": {"method": "r²SCAN", "program": "dft", "energy_above_hull_meV_per_atom": 55, "magnetic_order": "none"}, "notes_on_the_results": {"notes": ["Two bands meet at the valence top, to within 5 meV.", "The remaining notes are on the crystal's structure and ground state.", "Another structure of this formula, one built by analogy with a form of CaGa₂S₄, in space group Cccm, lies 55 meV per atom below the crystal."]}, "run_times": {"this_property": ["r²SCAN single point with band energies, 6 runs (28 atoms, 24 k-points): from 16 s (bands at 30 k-points) to 85 s (bands at 320 k-points) on 16 vCPUs, summing to 4.1 min.", "r²SCAN single point with band energies (28 atoms, 24 k-points, bands at 2 k-points): 29 s on 4 vCPUs (Intel Xeon).", "BoltzTraP2, band interpolation and Boltzmann transport (28 atoms, 10 bands, 594 irreducible k-points): 10 s on 4 vCPUs (AMD EPYC).", "Together these used 69 vCPU-minutes."]}}